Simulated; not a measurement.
{"formula": "CaCu2GaF8", "space_group": "C2/m", "property": "surface energy and work function", "of": {"face": "(1 1 -1)", "termination": "half a plane of Ca, with F at 0.40 Å beneath it as cut"}, "method": {"name": "r²SCAN on a slab", "program": "dft", "known_error": "In our r²SCAN tests on four faces of Fe and Ni, work functions were 0.25 to 1.0 eV too low, and Fe's mean surface energy matched measurement; other magnets' are untested."}, "notes": ["The slab was started in the crystal's magnetic order, and no other was tried at the face.", "The surface stress is rough: in our test on one face of a metal, it went from 0.8 to 1.9 N/m with the mesh and the thickness.", "The moments are sizes, for each element's outermost atoms, however deep those lie. Each is within a sphere whose radius is about 0.4 of its atom's shortest bond, so a change in that bond at the face changes the value by that alone.", "The cut leaves half of one plane on each side, and a face that ends in a whole plane can have very different values.", "The cut breaks 7.9 Ca–F (2.19 to 2.30 Å) and 5.2 Cu–F (2.09 Å) bonds per nm², besides 5.2 Cu–F (2.51 Å) contacts, for the two new faces together.", "The slab is bare and stoichiometric. A learned potential (PET-OMat) chose its cut and starting positions, from which r²SCAN relaxed it. A reconstruction may have been missed, and no other thickness was tried.", "The remaining notes are on the crystal's structure and ground state.", "Without a U, r²SCAN can turn an insulating oxide or halide with moments into a metal.", "r²SCAN can give a metal moments that are too large, or that the real one lacks, and can choose the wrong order."], "caution": "Some of these results are doubtful; see the notes after them.", "structure": {"cell": {"a": 6.893, "b": 6.727, "c": 6.633, "beta": 95.32}, "sites": [["Ca", "2a", 0, 0, 0], ["Cu", "4i", 0.4836, 0, 0.7425], ["Ga", "2c", 0, 0, 0.5], ["F", "4i", 0.2755, 0, 0.518], ["F", "4i", 0.3186, 0, 0.0277], ["F", "8j", 0.0042, 0.1909, 0.7129]], "relaxed_in": "r²SCAN", "starting_structure": "a calculated one from the Alexandria database", "slab": {"atoms": 72, "thickness_A": 12.0, "surface_cell": {"a": 7.93, "b": 9.63, "gamma": 87.7}}}, "values": {"surface_energy_J_per_m2": 0.51, "work_function_eV": 5.14, "tensile_surface_stress_averaged_over_directions_N_per_m": -0.2, "outer_atoms_move_out_from_slab_middle_A": {"Ca": -0.68}, "moment_within_spheres_of_topmost_atoms_μB": {"Cu": 0.33}, "their_moment_within_spheres_in_the_crystal_μB": {"Cu": 0.43}}, "ground_state": {"method": "r²SCAN", "program": "dft", "energy_above_hull_meV_per_atom": 83, "magnetic_order": "ferromagnetic", "kind_of_order_is_decided_in_this_method": false}, "notes_on_the_results": {"notes": ["Relaxing forms new Ca–F bonds of 2.15 Å in place of severed ones.", "It moves F atoms by up to 2.3 Å, so the values are of a face that has rearranged, and may no longer end as it was cut.", "The remaining notes are on the crystal's structure and ground state.", "The magnetic order is undecided, since the lowest states are too close to rank with confidence.", "The ground state's Fermi level lies about 0.2 eV above a gap of about 0.7 eV, with 1 electron between them for every 12 atoms, and about 0.1 eV below a gap of about 1.4 eV, with 1 hole between them for every 12 atoms."]}, "run_times": {"this_property": ["The learned potential PET-OMat, first guess at the structure, which DFT may not use (12 atoms): 9 s on 4 vCPUs (AMD EPYC).", "The learned potential PET-OMat, screening and relaxations of candidate slabs, 3 runs (at most 96 atoms): from 3.5 min (1 face) to 9.9 min (13 faces) on 16 vCPUs (AMD EPYC), summing to 17 min.", "r²SCAN relaxation in a fixed cell, 3 runs (spin-polarised, cell with vacuum): from 1.9 min (36 atoms, 48 k-points, 6 steps) to 4.9 min (72 atoms, 20 k-points, 7 steps) on 16 vCPUs, summing to 9.7 min.", "r²SCAN single point, 6 runs (spin-polarised): from 50 s (12 atoms, 1,512 k-points) to 3.3 min (72 atoms, 42 k-points, cell with vacuum) on 16 vCPUs, summing to 13 min.", "Together these used 11 vCPU-hours.", "These runs were for 3 cuts of its faces together."]}}